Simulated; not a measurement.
{"title": "PH₃(g) → PH₂* + H*, at two top atoms that face each other across a trough (bare Si and bare Si) on otherwise H-covered Si(110)", "sort": "dissociative adsorption", "process": "epitaxy on Si from the vapour, or its doping, pretreatment or contamination", "equation": "PH₃(g) → PH₂* + H*", "surface": "H-covered Si(110): unreconstructed. Each dangling bond bears H, except at the reacting site. The site is two top atoms that face each other across a trough (Si and Si), which are bare. What it costs to uncover a site isn't counted. In the equation, * marks a group on the surface.", "molecules": ["phosphine"], "series": [{"series": "dissociative adsorption, as the site changes (reaction: PH₃(g) → PH₂* + H*; crystal: Si; face: (110); cover of the other sites: H)", "what_changes": "the site", "here": "at two top atoms that face each other across a trough (bare Si and bare Si)"}, {"series": "dissociative adsorption, as the reaction changes (crystal: Si; face: (110); cover of the other sites: H; at two top atoms that face each other across a trough (bare Si and bare Si))", "what_changes": "the reaction", "here": "PH₃(g) → PH₂* + H*"}], "method": {"slab": "The slab has 5 atomic layers, and was built at the bulk's r²SCAN+rVV10 lattice constants. Its lowest layer is held, as is the underside's ending of H. The top's reconstruction and cover were chosen, and weren't tested against others. For this record DFT relaxed all but the 24 held atoms of the slab's 82 (Si₆₀H₂₂), in a periodic cell of 11.53 by 10.87 Å at 90° (1.25 nm²) that is 25 Å high.", "dft": "Plane-wave PAW DFT in our DFT code, with a cutoff of 510 eV (around which the plane waves fade out), a 2×2 mesh of k-points shifted from Γ by 0.5 and 0.5 of a step, Gaussian smearing of 0.02 eV and a dipole correction. Each gas is one molecule in a box, at the same cutoff. Structures were converged on r²SCAN+rVV10's own forces, to 0.03 eV/Å unless a doubt says otherwise, by our optimiser, in which a learned potential only chooses the next point. Each energy is then a single point with a search for lower electronic states, magnetic ones included. The values in HSE06-D3(BJ), rev-vdW-DF2, RPBE and ωB97M-V are such single points on r²SCAN+rVV10's structures, and not those methods' own minima or saddles. RPBE has no dispersion term, so can put a state that dispersion binds, as it does a large adsorbed molecule, far too high.", "search": "Paths were searched with the potential PET-MAD (PET-MAD-S 1.6, learned from r²SCAN without spin), with D3(BJ) added. From 2 choices of reacting atoms it relaxed 101 poses with the bonds half made, tried to climb from 7 of them to saddles, and drove the bonds from 10 other starts, and found 14 paths, repeats included. One of the lowest paths was then tried in DFT. A lower path, or another reaction altogether, may exist. Any barrier between the gas and the path's start wasn't searched for in DFT.", "zero_point_terms": "They are harmonic, from the vibrations of 16 atoms at and around the reacting bonds, with all the others held. Each is for r²SCAN+rVV10's own states, and needn't suit a method whose value is between others."}, "known_errors": ["This sort of step missed our check against measurements. Against 3 measured activation energies of hydrides' and HCl's sticking on Si(001) and Ge(001), with zero-point terms added and the lowest of our mechanisms for each, r²SCAN+rVV10 was off by 0.33 eV on average (98% of their mean size), and too low in each. On the same structures the error was 0.26 eV (77%) in HSE06-D3(BJ), 0.21 eV (62%) in rev-vdW-DF2, 0.19 eV (57%) in RPBE. An apparent activation energy of sticking is only a rough measure of the saddle's energy from the gas.", "In 94 random steps of this kind, a second search with two to four times the tries found a path more than 0.1 eV lower, or one with no barrier, in 6, where barriers averaged 1.0 eV. Six slower ones hadn't ended, and neither search can find a mechanism that wasn't among its routes.", "On our structures, mostly of non-metals, VASP's single points repeated 133 of r²SCAN+rVV10's barriers to 0.008 eV on average (1% of their mean size), and 159 reaction energies to 0.012 eV (1%). A finer k-mesh moved such values by under 0.01 eV on average (under 1%), and by 0.17 eV at most.", "Energies are electronic ones, extrapolated to no smearing, with no zero-point, thermal or entropy terms and no spin–orbit coupling. They hold for this slab and coverage, and the slab's size wasn't varied for this case."], "reacting_bonds": {"site_and_mechanism": "PH₂ goes to a surface Si atom and H to the other", "bonds_to_form": ["P83–Si5", "H84–Si8"], "bonds_to_break": ["P83–H84"]}, "outcome": "No barrier was found along this path. DFT followed it downhill to the reacted state. It starts 0.15 eV below the reactants apart, with the gas's nearest atom 3.1 Å from one of the surface's. That took a rough scan of the bonds' lengths out of a shallow minimum, which rose by no more than 0.01 eV. The gas can also stay whole, as the adsorbed complex, and the barrier from that is unknown.", "values": [{"quantity": "barrier from the path's start to its end", "definition": "No saddle was found, in r²SCAN+rVV10. The other methods didn't test that.", "eV": {"r²SCAN+rVV10": 0.0}}, {"quantity": "adsorption energy", "definition": "The energy of the adsorbed complex less that of the reactants apart. It's negative where the gas binds, before it reacts. Only places near the reacting sites were searched.", "eV": {"r²SCAN+rVV10": -0.97, "HSE06-D3(BJ)": -1.17, "rev-vdW-DF2": -1.04, "RPBE": -0.5, "ωB97M-V": -1.21}, "agreement": "The slab's 4 methods with dispersion agree on the sign, and span 0.24 eV, or 25% of r²SCAN+rVV10's value. RPBE, without dispersion, has the same sign as r²SCAN+rVV10.", "zero_point_term_to_add_eV": {"r²SCAN+rVV10": 0.09}}, {"quantity": "reaction energy", "definition": "The energy of the path's end less that of the reactants apart. It's negative where the step releases energy. The product is the minimum in which this path ends, and may not be the lowest.", "eV": {"r²SCAN+rVV10": -2.5, "HSE06-D3(BJ)": -2.63, "rev-vdW-DF2": -2.48, "RPBE": -1.97, "ωB97M-V": -2.87}, "agreement": "The slab's 4 methods with dispersion agree on the sign, and span 0.39 eV, or 16% of r²SCAN+rVV10's value. RPBE, without dispersion, has the same sign as r²SCAN+rVV10.", "zero_point_term_to_add_eV": {"r²SCAN+rVV10": 0.06}}], "states": {"about": "All of these are r²SCAN+rVV10's, unless a key names another method. An atom's number is its place in the cell, and a bonded neighbour is any atom within about 1.3 times the sum of the covalent radii, which at a saddle can be a mere contact. Energies count from the surface before the step, with any arriving gas far away. Stiff vibrations are the harmonic ones above 1300 cm⁻¹, of the atoms around the reacting bonds alone. Bader's charges are left out where their basins were doubtful, and on a slab with covalent bonds between like atoms, where their signs can mislead. Löwdin's are on another scale, and are too positive by the electrons that their orbitals miss, as their mean shows. Atoms' moments are Hirshfeld's. A slab's gap and edges are those of the whole thin slab at its k-points, surface states and underside included, so they aren't the material's own. Those points omit Γ, so they can overstate even the slab's gap, and serve only to compare states. Where a molecule has no bound empty level, its LUMO is a state of its box. The dipole is the whole cell's, and is positive where its positive end is on top.", "in_order": [{"state": "the surface before the step", "is": "a minimum", "stiff_vibrations_per_cm": [2148, 2149, 2152, 2157], "bonded_neighbours_Å": {"Si5": "Si2 2.33, Si17 2.33, Si3 2.33", "Si8": "Si11 2.33, Si20 2.33, Si10 2.33"}, "loewdin_charges_e": {"Si5": 0.02, "Si8": 0.02, "mean of all atoms": 0.04}, "moments_muB": {"cell": 0.0, "Si8": 0.57, "Si5": -0.57}, "gap_eV": {"r²SCAN+rVV10": 1.21, "HSE06-D3(BJ)": 1.55}, "band_edges_from_the_vacuum_eV": {"r²SCAN+rVV10": {"highest_filled": -5.09, "lowest_empty": -3.88}, "HSE06-D3(BJ)": {"highest_filled": -5.27, "lowest_empty": -3.73}}, "dipole_e_Å": -0.02}, {"state": "the arriving gas", "is": "a molecule of PH₃", "lengths_Å": {"P83–H84": 1.42}, "stiff_vibrations_per_cm": [2395, 2403, 2405], "bonded_neighbours_Å": {"P83": "H84 1.42, H85 1.42, H86 1.42", "H84": "P83 1.42"}, "loewdin_charges_e": {"P83": 0.06, "H84": 0.04, "mean of all atoms": 0.05}, "homo_lumo_gap_eV": {"r²SCAN+rVV10": 6.77, "HSE06-D3(BJ)": 6.92}}, {"state": "the adsorbed complex", "is": "a minimum off the path, the lowest that was found with the gas whole, which may lie at another site", "energy_eV": -0.97, "lengths_Å": {"P83–H84": 1.4, "P83–Si8": 2.3, "P83–Si11": 3.49}, "stiff_vibrations_per_cm": [2109, 2114, 2138, 2143, 2388, 2468, 2497], "bonded_neighbours_Å": {"Si8": "P83 2.30, Si20 2.34, Si11 2.35, Si10 2.35", "Si11": "H81 1.50, Si23 2.35, Si9 2.35, Si8 2.35", "P83": "H86 1.40, H84 1.40, H85 1.42, Si8 2.30", "H84": "P83 1.40"}, "loewdin_charges_e": {"Si8": 0.11, "Si11": 0.13, "P83": 0.48, "H84": 0.08, "mean of all atoms": 0.04}, "gap_eV": {"r²SCAN+rVV10": 1.58, "HSE06-D3(BJ)": 2.0}, "dipole_e_Å": 0.44, "other_bonds_since_the_reactants": "Si8–P83 formed"}, {"state": "the path's start", "is": "no minimum, but the point from which DFT's free relaxation began, as the potential's search placed it", "energy_eV": -0.15, "lengths_Å": {"P83–Si5": 4.23, "H84–Si8": 4.12, "P83–H84": 1.42}}, {"state": "the path's end", "is": "a minimum", "energy_eV": -2.5, "lengths_Å": {"P83–Si5": 2.28, "H84–Si8": 1.49, "P83–H84": 3.04}, "stiff_vibrations_per_cm": [2140, 2143, 2149, 2153, 2172, 2362, 2378], "bonded_neighbours_Å": {"Si5": "P83 2.28, Si3 2.34, Si2 2.34, Si17 2.36", "Si8": "H84 1.49, Si10 2.34, Si11 2.34, Si20 2.35", "P83": "H85 1.42, H86 1.42, Si5 2.28", "H84": "Si8 1.49"}, "loewdin_charges_e": {"Si5": 0.14, "Si8": 0.14, "P83": -0.02, "H84": -0.04, "mean of all atoms": 0.04}, "gap_eV": {"r²SCAN+rVV10": 2.05, "HSE06-D3(BJ)": 2.48}, "dipole_e_Å": 0.0}]}, "structures": {"about": "Positions in Å of the reacting groups and the atoms that hold them, with the vacuum along +z. The slab is periodic in its plane, so two bonded atoms may be printed a cell apart. The minima and saddles are r²SCAN+rVV10's.", "the path's start": "Si2 3.84 1.38 14.89; Si3 7.69 1.38 14.89; Si5 5.77 2.69 14.84; Si8 3.85 6.82 14.84; Si10 1.93 8.13 14.89; Si11 5.77 8.13 14.90; Si17 5.77 4.08 12.97; Si20 3.84 5.43 12.97; P83 5.14 5.18 18.20; H84 3.90 4.49 18.24; H85 4.66 6.26 18.99; H86 5.65 4.49 19.32", "the path's end": "Si2 3.84 1.35 14.86; Si3 7.69 1.34 14.86; Si5 5.78 2.68 14.91; Si8 3.82 6.83 14.88; Si10 1.91 8.17 14.87; Si11 5.76 8.15 14.88; Si17 5.76 4.08 13.01; Si20 3.84 5.44 12.98; P83 5.70 3.75 16.92; H84 3.79 5.97 16.10; H85 7.11 3.89 17.04; H86 5.69 2.50 17.61"}, "run_times": ["relaxations with the learned potential PET-MAD and D3(BJ) (82 atoms): 25 s on 8 vCPUs (AMD EPYC).", "r²SCAN+rVV10 relaxation in our DFT code, with the learned potential PET-MAD choosing the steps, 7 runs (82 to 86 atoms): 34 to 183 s each on 16 vCPUs (AMD EPYC).", "r²SCAN+rVV10 single point in our DFT code, with a search for lower electronic states, 9 runs (82 to 86 atoms): 88 to 260 s each on 16 vCPUs (AMD EPYC).", "search for the step's paths with the learned potential PET-MAD and D3(BJ) (86 atoms): 826 s on 16 vCPUs (AMD EPYC).", "r²SCAN+rVV10 relaxation of a molecule in our DFT code, with the learned potential PET-MAD choosing the steps, 2 runs (4 atoms): 12 to 22 s each on 8 vCPUs (AMD EPYC).", "r²SCAN+rVV10 single point of a molecule in our DFT code, with a search for lower electronic states (4 atoms): 16 s on 8 vCPUs (AMD EPYC).", "r²SCAN+rVV10 search for saddles and their ends in our DFT code, with the learned potential PET-MAD choosing the steps (86 atoms): 564 s on 16 vCPUs (AMD EPYC).", "rev-vdW-DF2 single point of a molecule in our DFT code, with a search for lower electronic states (4 atoms): 9 s on 8 vCPUs (AMD EPYC).", "RPBE single point of a molecule in our DFT code, with a search for lower electronic states (4 atoms): 6 s on 8 vCPUs (AMD EPYC).", "HSE06-D3(BJ) single point of a molecule in our DFT code, with a search for lower electronic states (4 atoms): 10 s on 8 vCPUs (AMD EPYC).", "ωB97M-V single point of a molecule in our DFT code, with a search for lower electronic states (4 atoms): 29 s on 8 vCPUs (AMD EPYC).", "rev-vdW-DF2 single point in our DFT code, with a search for lower electronic states (82 atoms): 86 s on 16 vCPUs (AMD EPYC).", "RPBE single point in our DFT code, with a search for lower electronic states (82 atoms): 83 s on 16 vCPUs (AMD EPYC).", "HSE06-D3(BJ) single point in our DFT code, with a search for lower electronic states (82 atoms): 20 s on one H200.", "ωB97M-V single point in our DFT code, with a search for lower electronic states (82 atoms): 38 s on one H200.", "rev-vdW-DF2 single points on 2 structures in our DFT code, with a search for lower electronic states (86 atoms): 88 s on 16 vCPUs (AMD EPYC).", "RPBE single points on 2 structures in our DFT code, with a search for lower electronic states (86 atoms): 71 s on 16 vCPUs (AMD EPYC).", "HSE06-D3(BJ) single points on 2 structures in our DFT code, with a search for lower electronic states (86 atoms): 40 s on one H200.", "ωB97M-V single points on 2 structures in our DFT code, with a search for lower electronic states (86 atoms): 79 s on one H200.", "r²SCAN+rVV10 force constants by finite differences in our DFT code, 3 runs (82 to 86 atoms): 690 to 2,991 s each on 16 vCPUs (AMD EPYC, Intel Xeon).", "r²SCAN+rVV10 force constants by finite differences in our DFT code (4 atoms): 36 s on 8 vCPUs (AMD EPYC)."]}